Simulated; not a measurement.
{"step": "CHOH* → COH* + H*", "face": "tetragonal MoSi₂(110)", "about": "Part of a network of reactions for the thermal atomic layer deposition of MoSi2 on itself. The slab was cut from the crystal at rev-vdW-DF2's lattice (a = 3.215, c = 7.867 Å), and is 6.8 Å thick, with its lowest 50% of atoms held and Mo and Si outermost. In rev-vdW-DF2 its surface energy is 8% above that of the lowest face that was tried, (112), at chemical potentials midway between those of the film's equilibria with its two neighbouring solids. In rev-vdW-DF2's tests of this slab with Cl, CO and an adatom, a finer k-mesh than the energies' moved an energy of adsorption by up to 0.005 eV (0.2%), a wider cell (where the site was the same) by 0.007 eV (0.3%), and more held layers by 0.04 eV (2.1%), where the percentages are of those energies' mean size. The film is taken to be this form of the crystal, though it may grow in another, or be amorphous.", "method": "Plane-wave PAW DFT in our DFT code. rev-vdW-DF2 made the structures and vibrations, from starts that learned potentials proposed, and r²SCAN+rVV10, optB88-vdW and RPBE are single points on those structures. optB88-vdW is close kin to rev-vdW-DF2, so their agreement shows little, and RPBE has no dispersion, so it binds large fragments too weakly. A star marks what is adsorbed. Each fragment is alone in its cell on a clean face, where a film that grows is crowded and rough. Energies are electronic, with no zero-point energy unless they say so. The slab is Mo28Si56, with its lowest 42 atoms held, in a cell of 1.25 nm² by 22.5 Å, with a dipole correction. Its k-mesh is 2×2 shifted for structures and 3×3 for energies, which are extrapolated from a Gaussian smearing of 0.2 eV. Each energy had a search for lower electronic states. rev-vdW-DF2's also tested for a magnet, and the other methods have spin only where it found one. Wavenumbers are with the slab held still, so by the reduced mass the stretch of a bond to one of its atoms is too low, by up to about half where that atom is much the lighter. Reactants and products are each at their lowest found, and apart, from runs that aren't among those timed here. Atoms count as bonded within 1.22 times the sum of their covalent radii plus 0.1 Å, and hollows of different stacking aren't told apart.", "search": "The learned potential PET-MAD began 18 scans and 40 guesses with the bonds half made, and refined the lowest, which it also tried at 24 other places. Another learned potential climbed from 32 copies of the lowest tops. DFT tried 2 of the lowest paths, and a lower one may exist. Moves between sites and conformers are taken to be faster than the step. One calculator jumped between all these structures, which is the likely cause of any warning on its trajectory's energy.", "known_errors": ["Against 15 barriers of small molecules on Ru, Rh, Ir and NiAl, derived from measurements (three are those of functionals that match molecular beams, one of them RPBE), the mean absolute error was 0.41 eV (46% of the mean size) in rev-vdW-DF2, 0.50 (55%) in r²SCAN+rVV10, 0.35 (39%) in optB88-vdW and 0.16 (18%) in RPBE. On average rev-vdW-DF2 put the 7 from the gas 0.56 eV (77%) too low, the 5 splittings on the surface 0.29 eV (31%) too low and the 3 recombinations 0.28 eV (22%) too high. In rev-vdW-DF2, 29 differences between them of over 0.2 eV (0.87 on average) were 58% off, and 86% had the right sign. So rev-vdW-DF2 missed our pass mark (0.2 eV and 25%, with differences under 50% off and 85% right in sign). RPBE met it. Trends between faces are barely tested. No measured case had a halogen, a precursor or a large ligand, or was on Mo or a silicide.", "A random 162 steps were searched again on PET-MAD alone, about three times as hard and from another seed. In rev-vdW-DF2 its top was over 0.1 eV lower (about 14% of a typical barrier) in 24, and that much higher in 11. Only 10 of the lower ones were converged saddles that lead to the products, and those were at most 0.5 eV lower.", "As a test of the program alone, VASP made r²SCAN+rVV10 single points on the same structures for 1099 steps of smaller fragments without spin. Its barriers differed from our DFT code's by a mean 0.004 eV (0.6% of their mean size), and by at most 0.03."], "outcome": "The top is a saddle that was converged on DFT's forces, with a negative curvature along its mode. DFT relaxations from its two sides gave the structures before and after it. Those could stop at 0.05 eV/Å, so either may be a shelf and no true minimum.", "top_above_the_reactants_eV": {"rev-vdW-DF2": 0.32, "r²SCAN+rVV10": 0.38, "optB88-vdW": 0.37, "RPBE": 0.27, "range": "0.11 eV, 33% of their mean size (0.06 eV without RPBE)"}, "reaction_energy_eV": {"rev-vdW-DF2": -0.38, "r²SCAN+rVV10": -0.34, "optB88-vdW": -0.37, "RPBE": -0.43, "range": "0.09 eV, 24% of their mean size (0.04 eV without RPBE)", "signs": "agree"}, "rates": {"about": "By transition-state theory, at kT/h over the highest in free energy of the top and the two sides, with no tunnelling, diffusion or count of equivalent paths. Where two fragments meet, a constant is per site, and is to be multiplied by both coverages. The adsorbate's atoms vibrate harmonically on a rigid slab, with imaginary modes and those under 50 cm⁻¹ raised to that, which understates the entropy of what is loosely bound.", "°C": [200, 300, 400], "forward": {"rev-vdW-DF2_zero_point_change_to_the_top_eV": -0.15, "rev-vdW-DF2_prefactor_over_the_top_at_300_°C_per_s": "2.1e+13", "log10_rate_constant_per_s": {"rev-vdW-DF2": [11.4, 11.8, 12.1], "r²SCAN+rVV10": [10.8, 11.3, 11.7], "optB88-vdW": [10.9, 11.4, 11.7], "RPBE": [12.0, 12.3, 12.5], "range": [1.2, 1.0, 0.8], "range_without_RPBE": [0.6, 0.5, 0.4]}}, "backward": {"rev-vdW-DF2_zero_point_change_to_the_top_eV": 0.0, "rev-vdW-DF2_prefactor_over_the_top_at_300_°C_per_s": "2.8e+12", "log10_rate_constant_per_s": {"rev-vdW-DF2": [5.0, 6.3, 7.2], "r²SCAN+rVV10": [4.8, 6.2, 7.1], "optB88-vdW": [4.6, 5.9, 6.9], "RPBE": [5.1, 6.4, 7.3], "range": [0.5, 0.5, 0.4], "range_without_RPBE": [0.4, 0.4, 0.3]}}}, "in_rev-vdW-DF2": {"apart": {"CHOH*": "C to 1 Mo and 2 Si; O to 1 Mo", "COH*": "C to 2 Mo and 2 Si", "H*": "H to 1 Mo"}, "along_the_path": {"before": {"eV_against_the_top_on_the_structures_mesh": -0.05, "parting_C1–H2_Å": 1.23, "bonded": "C to 1 Mo and 2 Si; H to 1 Mo"}, "top": {"eV_against_the_top_on_the_structures_mesh": 0.0, "parting_C1–H2_Å": 1.48, "bonded": "C to 1 Mo and 2 Si; H to 1 Mo"}, "after": {"eV_against_the_top_on_the_structures_mesh": -0.69, "parting_C1–H2_Å": 2.93, "bonded": "C to 2 Mo and 2 Si; H to 1 Mo"}}, "at_the_top": {"bonds_to_the_slab_Å": {"C1–Si(s)": [1.91, 1.92], "C1–Mo(s)": [2.43], "H2–Mo(s)": [1.8]}, "own_bonds_Å": {"C1–O3": 1.4, "O3–H4": 0.98}, "bader_charge_e": -1.47, "bader_charges_e": {"C1": -0.82, "H2": -0.16, "O3": -1.05, "H4": 0.55}, "work_function_eV": {"clean": 4.45, "with_it": 4.39}, "d_band_centre_of_the_bonded_atoms_when_clean_eV": -0.11, "largest_move_of_a_slab_atom_Å": 0.12, "wavenumbers_cm-1": "692i 143 159 270 336 442 567 618 1023 1236 1751 3581", "structure_Å": "C1 0.00 0.00 1.29; H2 -0.28 -1.41 1.63; O3 0.01 0.42 2.62; H4 0.79 0.05 3.07; Si(s) 1.42 0.06 0.00; Si(s) -1.29 0.58 0.01; Mo(s) -0.37 -1.97 -0.08"}}, "run_times": ["a search for a fragment's poses with the learned potential PET-MAD (88 atoms): 333 s on 16 vCPUs (AMD EPYC).", "a search for a step's saddles with the learned potential PET-MAD (88 atoms): 619 s on 16 vCPUs (AMD EPYC).", "rev-vdW-DF2 search for a saddle and its ends in our DFT code, with the learned potential PET-MAD choosing the steps (88 atoms): 1,387 s on 16 vCPUs (Intel Xeon).", "rev-vdW-DF2 relaxation of a slab in our DFT code (84 atoms): 23 s on 16 vCPUs (AMD EPYC).", "rev-vdW-DF2 single point on a slab in our DFT code, with a search for lower electronic states, 3 runs (84 to 88 atoms): 35 to 324 s each on 16 vCPUs (AMD EPYC, Intel Xeon).", "r²SCAN+rVV10 single point on a slab in our DFT code, with a search for lower electronic states, 2 runs (84 to 88 atoms): 101 to 251 s each on 16 vCPUs (AMD EPYC, Intel Xeon).", "optB88-vdW single point on a slab in our DFT code, with a search for lower electronic states, 2 runs (84 to 88 atoms): 63 to 84 s each on 16 vCPUs (Intel Xeon).", "RPBE single point on a slab in our DFT code, with a search for lower electronic states, 2 runs (84 to 88 atoms): 35 to 101 s each on 16 vCPUs (AMD EPYC, Intel Xeon).", "searches for saddles and their ends with a learned potential, and not DFT (88 atoms): 18 s on one shared H100.", "rev-vdW-DF2 force constants of an adsorbate by finite differences in our DFT code (88 atoms): 338 s on 16 vCPUs (AMD EPYC)."]}